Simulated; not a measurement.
{"formula": "Ca4GeP4", "space_group": "P4_2/nmc", "property": "large polarons", "method": {"name": "r²SCAN, by Fröhlich's model and Feynman's solution of it, from the band masses, the Born charges and the vibrations at Γ", "program": "dft", "known_error": "In our tests on six simple semiconductors and halides, the electrons' coupling lay within 20% of the value that follows from measurements in five (listed by Devreese, arXiv:cond-mat/0004497) and was half of it in CuCl (whose measured phonon we took from memory), and holes, edges of d or f bands and compounds of Pb, Bi or Po weren't tested."}, "notes": ["Masses are in electron masses, at the polar phonons' energy from each band edge, and α is the Fröhlich coupling. The model leaves out short-range forces, which can trap a carrier whatever its α."], "caution": "Some of these results are doubtful; see the notes after them.", "structure": {"origin_choice": 2, "cell": {"a": 8.295, "c": 6.191}, "sites": [["Ca", "8g", 0.25, 0.0184, 0.5696], ["Ge", "2a", 0.75, 0.25, 0.75], ["P", "8g", 0.25, 0.517, 0.0369]], "relaxed_in": "r²SCAN", "starting_structure": "a calculated one from the Alexandria database"}, "values": {"electron_frohlich_coupling": 0.827, "electron_polaron_binding_meV": 32, "electron_polaron_mass_m_e": 0.6, "hole_frohlich_coupling": 1.14, "hole_polaron_binding_meV": 44, "hole_polaron_mass_m_e": 1.3, "mean_longitudinal_polar_phonon_meV": 38}, "ground_state": {"method": "r²SCAN", "program": "dft", "energy_above_hull_meV_per_atom": 26, "magnetic_order": "none"}, "notes_on_the_results": {"notes": ["ε∞ is 8.32 and ε₀ is 16.4, and 1/ε∞ − 1/ε₀, as a mean over directions, is 0.0592. The longitudinal polar modes that screen most lie between 33 and 46 meV.", "Electrons, at Γ: the conductivity mass is 0.52, and α uses ⟨√m⟩² = 0.54. Summed over the polar modes, α is 0.83, and with a mean phonon of 38 meV the length √(ħ/2mω) is 13.6 Å. The polaron is bound by 31.9 meV, and its mass is 0.60.", "Holes, at Γ: the conductivity mass is 0.99, and α uses ⟨√m⟩² = 1.0, over 2 bands. Summed over the polar modes, α is 1.14, and with a mean phonon of 38 meV the length √(ħ/2mω) is 9.9 Å. The polaron is bound by 44.3 meV, and its mass is 1.3. With the band's anisotropy, the coupling is taken to add to the polaron's mass as α = 1.42 would in a round band. By direction and band, the masses run from about 0.26 to 3.4 or more, so one mass stands for them only roughly.", "With so narrow a calculated gap, ε∞ and a light band's mass can be far off, and the polarons' values with them.", "The remaining notes are on the crystal's structure and ground state.", "The crystal lies 26 meV per atom above another structure of this formula, one built by analogy with a form of Ca₄SiP₄, in space group P-43n.", "In r²SCAN, a gap as narrow as this crystal's is often half the real one, or less."]}, "run_times": {"this_property": ["r²SCAN DFPT Γ-point phonons, permittivity and Born charges with their ground state (18 atoms, 96 k-points, further k-points of its own for the field's response): 2.1 min on 16 vCPUs (AMD EPYC).", "r²SCAN single point with band energies (18 atoms, 54 k-points, bands at 49 k-points): 12 s on 16 vCPUs (AMD EPYC).", "Together these used 37 vCPU-minutes."]}}